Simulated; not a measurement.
{"formula": "BaCoV2O8", "space_group": "P-3", "property": "magnetic ground state among collinear orders", "method": {"name": "r²SCAN+U (U = 2.3 eV on Co and 1 eV on V)", "program": "dft", "known_error": "On oxides and halides with a U in our tests, it told rightly whether a magnet has a net moment or is an antiferromagnet in 158 of 184, missed measured ordered moments by 0.3 μB on average, and gave an order to 10 of 11 that really have none. Its competing phases and elements may have used any of our builds. Put on one zero, their energies agreed within 0.13 meV per atom in nine of ten, but about one magnetic run in fifty ended in another state."}, "notes": ["The moments are spins alone, and a site's is that within a sphere whose radius is about 0.4 of its atom's shortest bond.", "In our tests on oxides, the gap in r²SCAN with a U missed measured ones by 0.5 eV on average, and was about as often too wide as too narrow."], "caution": "Some of these results are doubtful; see the notes after them.", "structure": {"cell": {"a": 5.106, "c": 7.211}, "sites": [["Ba", "1a", 0, 0, 0], ["Co", "1b", 0, 0, 0.5], ["V", "2d", "1/3", "2/3", 0.2891], ["O", "2d", "1/3", "2/3", 0.0595], ["O", "6g", 0.0417, 0.31, 0.3477]], "relaxed_in": "r²SCAN+U (U = 2.3 eV on Co and 1 eV on V)", "starting_structure": "a calculated one from the Alexandria database"}, "values": {"magnetic_order": "ferromagnetic", "kind_of_order_is_decided_in_this_method": false, "net_moment_μB_per_formula_unit": 1.0, "magnetisation_T": 0.072, "site_moments_μB": {"Co": 0.95}, "list_of_orders": [{"order": "spins opposed in none of the Co–Co pairs at 5.11 Å and all at 7.21 Å", "energy_meV_per_magnetic_atom": -0.2}, {"order": "parallel spins", "energy_meV_per_magnetic_atom": 0}, {"order": "spins opposed in 2/3 of the Co–Co pairs at 5.11 Å and all at 7.21 Å", "energy_meV_per_magnetic_atom": 0.4}, {"order": "spins opposed in 2/3 of the Co–Co pairs at 5.11 Å and none at 7.21 Å", "energy_meV_per_magnetic_atom": 0.6}]}, "ground_state": {"method": "r²SCAN+U", "program": "dft", "energy_above_hull_meV_per_atom": 83}, "notes_on_the_results": {"notes": ["By their coarse meshes of k-points, the list's energies can be several meV off.", "The lowest orders that were compared lie within 1 meV per magnetic atom of each other, so in this method the crystal would order only below about 10 K, if at all, unless other pairs of spins couple more strongly.", "The magnetic order is undecided, since the lowest states are too close to rank with confidence. One of them has opposed spins and no net moment, and the values are for another.", "No state is clearly lower than this one, of those found from nine collinear starts. The list's distances and energies, per Co, are from rougher runs with fewer k-points, on the structure relaxed from parallel spins. With the full k-points, and relaxed only where that promised a gain, the best other state lies 0.2 meV per Co lower. That is so slight that parallel spins are shown by convention. The list leaves out the state without moments, which lies at +587.", "The electrons with a U may settle in several states, and this is the lowest that a search found in this cell. With parallel spins, the high-spin state, with moments of up to 3.3 μB, lies 62 meV per atom higher."]}}